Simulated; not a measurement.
{"formula": "ZnS", "space_group": "F-43m", "property": "point defect", "of": {"defect": "Al on Zn's site"}, "method": {"name": "r²SCAN supercell at one k-point, searched from several starting structures in PBEsol, corrected for its size, and set against HSE06's band edges, with the energies of the states that are stable or nearly so from a larger supercell of 128 atoms", "program": "VASP 6.6.1, with our DFT code for the band edges and the permittivity, and pydefect 0.10.1 for the correction", "known_error": "Twenty donors' levels were 0.15 eV from measured ones on average, but the seven deeper than 0.1 eV were 0.4 off and the worst 1.4; formation energies were 0.5 eV off for Schottky and Frenkel pairs, nearly all in halides, and a like calculation of neutral oxygen vacancies was 0.8 eV off; those tests had no larger supercell."}, "notes": ["Charges from +1 to −1 were calculated, in a supercell of 54 atoms whose images lie 11.4 Å apart. There, at one mean-value k-point, away from Γ, VASP relaxed ten defect structures with PBEsol, and then, with r²SCAN, the best at each charge that the defect held. A relaxation stops, often at its first step in the second functional, once it is predicted to gain under 4 meV more in the first or 8 meV in the second, and that gain is counted. One that runs out of steps may have up to 50 meV left. The size correction (after Kumagai and Oba) uses a static permittivity of 8.5.", "A DX centre isn't ruled out, since the search has missed that deep state of charge −1 in other such donors. Only the nearest neighbours are listed, so longer bonds may be left out. HSE06 often makes so wide a gap too narrow, by a few tenths of an eV or, in the widest, by over 2 eV, so levels may lie further from one edge or both than is given, and one just inside the true gap may be missed. The edges' error also passes into the formation energies of charged states, and of those with a shallow or localised carrier.", "The remaining notes are on the crystal's structure and ground state.", "The gap in r²SCAN is typically 20 to 30% too narrow, by our tests."], "structure": {"cell": {"a": 5.39}, "sites": [["Zn", "4a", 0, 0, 0], ["S", "4c", 0.25, 0.25, 0.25]], "relaxed_in": "r²SCAN", "starting_structure": "a measured one from the Crystallography Open Database"}, "values": {"host_band_gap_eV": 3.37, "stable_charges": [1, 0], "further_charges_may_be_stable": true, "transition_levels": [{"charges": "+1/0", "above_valence_band_eV": 3.33, "below_conduction_band_eV": 0.04, "kind": "shallow donor"}], "formation_energy_with_fermi_level_at_valence_band_top_eV": {"+1": -1.99, "0": 1.34, "-1": 5.45}, "formation_energy_with_fermi_level_in_mid_gap_eV": -0.31, "growth_for_these_energies": {"favours_the_defect": "most", "chemical_potentials_from_elements_at_0_K_eV": {"Al": -0.29, "Zn": 0.0}, "in_equilibrium_with": ["elemental Zn", "solid ZnAl₂S₄ from the Materials Project"]}}, "measured": ["Measured on ZnS (zinc blende, F-43m): defect level below the conduction band 0.18 eV (single crystal, for Al, donor, heavily doped, carrier density vs temperature)."], "ground_state": {"method": "r²SCAN", "program": "our DFT code", "energy_above_hull_meV_per_atom": 0, "magnetic_order": "none"}, "notes_on_the_results": {"notes": ["Aligned by the mean electrostatic potential, HSE06's valence-band top lies 0.46 eV below r²SCAN's, and its conduction-band bottom 0.20 eV above r²SCAN's, whose gap is 2.71 eV with the supercell's settings. Unless it is said below, a deep level stays put while those edges move, so its depth changes by that edge's shift.", "With r²SCAN, VASP also relaxed the states that are stable or nearly so in a larger supercell, of 128 atoms whose images lie 15.2 Å apart, and corrected them likewise. That changed their energies by −0.01 eV at +1. The results include those changes, while the structures and any other state's energy are the first cell's. Counting from the valence-band top, the first cell alone gave (+1/0) shallow, about 0.038 eV from the conduction-band bottom by a hydrogen-like model.", "The level (+1/0) is shallow: no deeper state of its electron was found by a search that began in PBEsol, and a hydrogen-like model with a calculated band mass of 0.2 free-electron masses binds it by roughly 0.038 eV. No negative state was found to be stable in the gap (though the crossing (+1/−1) lies only 0.35 eV inside the conduction band).", "At a charge of +1, it has 4 S at 2.27 Å, where Zn had 4 S at 2.33 Å.", "At a charge of −1 it or the atoms near it can rearrange, but the best such structure that was found misses being stable by 0.73 eV where it comes nearest: it has 3 S at 2.33 Å and 2 Zn at 2.68 Å, where Zn had 4 S at 2.33 Å, and lies 1.2 Å off the site.", "With the Fermi level less than 1.99 eV above the valence-band top its energy is below zero, so it would form until it had pushed the Fermi level back."]}, "run_times": {"this_property": ["Our DFT code, r²SCAN single point (2 atoms, 6×6×6 k-mesh): 4 s on 4 vCPUs (AMD EPYC).", "Our DFT code, HSE06 single point (2 atoms, 6×6×6 k-mesh): 4 s on 16 vCPUs (AMD EPYC).", "Our DFT code, r²SCAN single point with band energies (2 atoms, 432 k-points, bands at 4 k-points): 3 s on 4 vCPUs (AMD EPYC).", "Our DFT code, r²SCAN DFPT Γ-point phonons, permittivity and Born charges with their ground state (2 atoms, 7×7×7 k-mesh, 7×7×7 k-mesh for the density and further k-points of its own for the field's response): 7 s on 4 vCPUs (AMD EPYC).", "pydefect, finite-size charge corrections, 13 runs: 2 to 3 s each on 4 vCPUs, summing to 31 s.", "Its runs, timed or not, include those on the perfect crystal, and any on an element, but not those behind its hull of competing phases."]}}